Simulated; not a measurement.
{"formula": "Ag2CdSiTe2Se2", "space_group": "Fmm2", "property": "spontaneous polarisation and its reversal", "method": {"name": "r²SCAN+rVV10, with a search for a non-polar structure from which the Berry phase could be followed, at 0 K", "program": "The DFT code, with our own scripts for that search", "known_error": "The error of these figures isn't known, since our tests against measurement counted no such run."}, "notes": ["Of five far references that were found, DFT was given only the one that a learned potential, PET-OMat, chose after relaxing each itself. No value here is the potential's.", "References were sought only in the crystal's primitive cell. An antipolar order that needs a larger cell wasn't tried, and could lie far lower, even below the crystal.", "The search can miss a real ferroelectric, as in our tests it did NaNO₂, which reverses by turning its groups.", "The values leave out spin–orbit coupling.", "The remaining notes are on the crystal's structure and ground state.", "r²SCAN+rVV10 puts Cu's and Ag's filled d levels too high, so such a compound's gap is typically 0.6 to 1.1 eV too narrow, and can close."], "caution": "Some of these results are doubtful; see the notes after them.", "values": {"spontaneous_polarisation_μC_per_cm2": null, "switching_barrier_upper_bound_meV_per_atom": null, "polar_well_depth_upper_bound_meV_per_atom": null, "ideal_switching_field_upper_bound_MV_per_cm": null}, "structure": {"cell": {"a": 8.439, "b": 8.712, "c": 12.215}, "sites": [["Ag", "8b", 0.25, 0.25, 0], ["Cd", "4a", 0, 0, 0.2311], ["Si", "4a", 0, 0, 0.7289], ["Te", "8c", 0, 0.2275, 0.8553], ["Se", "8d", 0.2205, 0, 0.6175]], "relaxed_in": "r²SCAN+rVV10", "starting_structure": "a calculated one from the Open Quantum Materials Database"}, "ground_state": {"method": "r²SCAN+rVV10", "program": "dft", "energy_above_hull_meV_per_atom": 70, "magnetic_order": "none"}, "notes_on_the_results": {"notes": ["This run failed a check, so its figures are only in these notes, as calculated, and aren't given as values. The non-polar structure that was found is so distant that, without a firm path to it, it says little of the polar well.", "No polarisation or barrier is given. The reference is a non-polar structure halfway to the reversed crystal, but it has no gap, or one under 0.15 eV, in r²SCAN+rVV10 (whose gaps are usually too narrow). Each atom is taken straight to a nearby place of its kind in the reversed copy, so routes on which a group turns far, and most on which layers slide, aren't tried.", "Relaxed with its symmetry held, the reference has space group C2/m, and came out 365 meV per atom above the crystal.", "With its own axes and origin, it has a = 7.072 Å, b = 10.312 Å, c = 6.154 Å and beta = 123.45°, with Ag at 4e (0.25, 0.25, 0), Cd at 2c (0, 0, 0.5), Si at 2d (0, 0.5, 0.5), Te at 4f (0.25, 0.25, 0.5) and Se at 4i (0.2619, 0, 0.0242).", "The reference lies so high that it says little of how firmly the crystal is polar, and no depth is given for the polar well.", "The search found only far references, which take a large shear, or a shift of over 1.2 Å for some atom or 0.56 Å as a root mean square. A real crystal may well not switch by so long a route."]}, "run_times": {"this_property": ["The learned potential PET-OMat, screening of polarisation-switching paths (8 atoms, 5 paths): 24 s on 4 vCPUs (AMD EPYC).", "r²SCAN+rVV10 relaxation, 4 runs (8 atoms): from 12 s (100 k-points, 12 steps) to 67 s (8×8×8 k-mesh, 7 steps) on 16 vCPUs, summing to 1.9 min.", "Together these used 32 vCPU-minutes."]}}